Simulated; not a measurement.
{"formula": "Ga4SnO7", "space_group": "Pmn2_1", "property": "point defect", "of": {"defect": "Sn vacancy"}, "method": {"name": "r²SCAN supercell at one k-point, searched from several starting structures in PBEsol, corrected for its size, and set against HSE06's band edges", "program": "VASP 6.6.1, with our DFT code for the band edges and the permittivity, and pydefect 0.10.1 for the correction"}, "notes": ["Charges from +2 to −2 were calculated, in a supercell of 96 atoms whose images lie 10.7 Å apart. There, at one mean-value k-point, away from Γ, VASP relaxed 20 defect structures with PBEsol, and then, with r²SCAN, the best at each charge that the defect held. A relaxation stops, often at its first step in the second functional, once it is predicted to gain under 4 meV more in the first or 8 meV in the second, and that gain is counted. One that runs out of steps may have up to 50 meV left. The size correction (after Kumagai and Oba) uses a static permittivity of 6.7 to 10.3 by axis.", "The remaining notes are on the crystal's structure and ground state.", "The gap in r²SCAN is typically 20 to 30% too narrow, by our tests."], "caution": "Some of these results are doubtful; see the notes after them.", "structure": {"cell": {"a": 12.953, "b": 5.329, "c": 5.065}, "sites": [["Ga", "4b", 0.1195, 0.1704, 0], ["Ga", "4b", 0.2441, 0.681, 0.0185], ["Sn", "2a", 0, 0.6689, 0.3467], ["O", "2a", 0, 0.329, 0.1061], ["O", "4b", 0.1188, 0.8344, 0.0965], ["O", "4b", 0.1425, 0.1784, 0.651], ["O", "4b", 0.2253, 0.3591, 0.1608]], "relaxed_in": "r²SCAN", "starting_structure": "a calculated one from the Alexandria database"}, "values": {"stable_charges": null, "transition_levels": null, "formation_energy_with_fermi_level_at_valence_band_top_eV": null, "formation_energy_with_fermi_level_in_mid_gap_eV": null}, "ground_state": {"method": "r²SCAN", "program": "our DFT code", "energy_above_hull_meV_per_atom": 95, "magnetic_order": "none"}, "notes_on_the_results": {"notes": ["The band edges are HSE06's, by our DFT code, 3.9 eV apart. Aligned by the mean electrostatic potential, HSE06's valence-band top lies 0.45 eV below r²SCAN's, and its conduction-band bottom 0.35 eV above r²SCAN's, whose gap is 3.09 eV with the supercell's settings. These values leave out spin–orbit coupling, which hardly changes the ground state's gap. Unless it is said below, a deep level stays put while those edges move, so its depth changes by that edge's shift.", "The defect's levels aren't settled, since at a charge of +2, +1, 0 and −1 the whole cell rearranged. Started from the same rearrangement, the perfect supercell gains nothing that matters in PBEsol, so the rearrangement is the defect's own, and reaches too far for this cell.", "The study goes on without counting those runs of the defect, so none of the numbers below is settled. That leaves no calculated state at a charge of +2 and +1, though one there may be stable. It may lie far lower, so any formation energy below may be far too high, and any charge beyond those that were calculated is a guess. As the Fermi level rises through the gap, the defect's charge goes from 0 to −1, then −2. (0/−1) isn't settled: at a charge of 0, a state that holds its hole may be missing. (−1/−2) lies 1.85 eV above the valence-band top and 2.05 eV below the conduction-band bottom: its hole traps itself on a single Sn (one with 4 O neighbours). That comes from the closed shell's own orbital, counted from the band edge, which avoids the self-interaction that spreads such a carrier. This level moves with that edge, so HSE06's shift is no part of its depth. In our tests a carrier that spreads this far over its neighbours came out 0.2 to 0.3 eV too deep in a cell of the usual size. It isn't known whether the defect can turn positive.", "At a charge of −2, its 3 nearest O (at first 2.18 Å away) move by 0.2 to 0.5 Å outwards. At a charge of −1 the defect has the trapped hole. 49% of its orbital is on one Sn, with 32% in all on four O nearby. The Sn's 4 bonds to O, of 2.18 to 2.49 Å, shorten by between 0.12 and 0.22 Å. The Sn moves 0.26 Å relative to those neighbours.", "Formation energy, not settled: 3.70 eV with the Fermi level in mid-gap (5.50 eV or less at the valence-band top and −0.20 eV at the conduction-band bottom), under the conditions of growth that favour the defect most, with a chemical potential, counted from the element at 0 K, of 0.00 eV for Sn, in equilibrium with elemental Sn. Where the energy is below zero, the defect would form until it had moved the Fermi level. These energies put the crystal 95 meV per atom above its competing phases of other formulas, so it is taken as level with them, which narrows the chemical potentials' range or fixes them.", "At a charge of −1 the defect can capture an electron from the conduction-band bottom, which frees 2.05 eV. Its luminescence isn't settled, since its levels aren't, so these numbers are only for information. The atoms then move, by 4.7 amu^½ Å in mass-weighted distance, and give 0.91 eV to phonons, so the emission peaks at 1.14 eV. Of that relaxation, 0.28 eV is the correction for the cell's size, mostly for the ions' polarisation beyond it. The motion and its forces are only those within the cell. By the forces that set off that motion, the phonons' mean energy is 53 meV, and so the Huang–Rhys factor is 17. That makes the band 0.52 eV wide at half its height in the cold, and 0.59 eV at 300 K. The two states' parabolas cross 0.35 eV up, which is the classical barrier to capture without light. Any error in HSE06's gap passes into these energies.", "At a charge of +2, +1, 0 and −1 at least one starting structure didn't settle, or rearranged the whole cell, and is left out. At a charge of 0 or above, the vacancy's holes can bond the anions around it in many ways. So further starting structures brought those anions together, or moved one towards the empty site. The most promising new structures, if any, were also relaxed in r²SCAN, and count where it finds them clearly lower. A still lower one isn't ruled out.", "These further numbers aren't settled. States at a charge of +2, +1, 0 and −1 aren't counted, since the whole cell rearranged. If they are counted, then by r²SCAN's own states, at +2, +1, 0, −1 and −2, without the trapped one, (+2/0) lies 0.35 eV above the valence-band top, (0/−1) lies 1.19 eV above the valence-band top, the uncounted state at a charge of +1 misses being stable by 2.11 eV and the uncounted state at a charge of −1 misses being stable by 1.18 eV."], "on_the_method": {"known_error": "This sort of defect wasn't checked systematically, but donors' levels deeper than 0.1 eV were 0.4 eV from measured ones on average, and anion vacancies' 0.6 eV; formation energies were 0.5 eV off for Schottky and Frenkel pairs, nearly all in halides, and a like calculation of neutral oxygen vacancies was 0.8 eV off."}}, "run_times": {"this_property": ["Our DFT code, r²SCAN single point (24 atoms, 36 k-points): 19 s on 4 vCPUs (AMD EPYC).", "Our DFT code, HSE06 single point with band energies (24 atoms, 18 k-points, bands at 1 k-point): 94 s on 16 vCPUs (AMD EPYC).", "Our DFT code, r²SCAN single point with band energies (24 atoms, 64 k-points, bands at 4 k-points): 26 s on 4 vCPUs (AMD EPYC).", "Our DFT code, r²SCAN DFPT Γ-point phonons, permittivity and Born charges with their ground state (24 atoms, 36 k-points, further k-points of its own for the field's response): 2.2 min on 16 vCPUs (AMD EPYC).", "pydefect, finite-size charge corrections, 24 runs: 2 to 5 s each on 4 vCPUs, summing to 69 s.", "Its runs, timed or not, include those on the perfect crystal, and any on an element, but not those behind its hull of competing phases."]}}